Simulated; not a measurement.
{"formula": "Sc3IrGa5", "space_group": "P-62m", "property": "surface energy and work function", "of": {"face": "(0 0 0 1)", "terminations": ["Sc3Ir, with 5 Ga at 2.05 Å beneath it as cut", "5 Ga, with Sc3Ir at 2.05 Å beneath it as cut"]}, "method": {"name": "r²SCAN on a slab", "program": "dft", "known_error": "In our r²SCAN tests, work functions were 0.2 eV too low on average and up to 0.7 (37 faces of 16 crystals), and five elements' mean surface energies within 21% of measurement; compounds' are untested."}, "notes": ["The surface stress is rough: in our test on one face of a metal, it went from 0.8 to 1.9 N/m with the mesh and the thickness.", "The cut breaks 39.4 Sc–Ga (2.86 to 3.16 Å) and 7.9 Ir–Ga (2.61 Å) bonds per nm², for the two new faces together.", "The slab's two sides differ, so its energy and stress are their means, and any pair of numbers is in the order of the terminations.", "The slab is bare and stoichiometric. A learned potential (PET-OMat) chose its cut and starting positions, from which r²SCAN relaxed it, with its middle held. A reconstruction may have been missed, and no other thickness was tried.", "The values leave out spin–orbit coupling."], "structure": {"cell": {"a": 6.633, "c": 4.1}, "sites": [["Sc", "3f", 0.416, 0, 0], ["Ir", "1a", 0, 0, 0], ["Ga", "2d", "1/3", "2/3", 0.5], ["Ga", "3g", 0.7574, 0, 0.5]], "relaxed_in": "r²SCAN", "starting_structure": "a guess, made by putting other elements into another crystal's structure, and relaxing or resizing it with learned potentials", "slab": {"atoms": 27, "thickness_A": 12.3, "surface_cell": {"a": 6.63, "b": 6.63, "gamma": 120.0}}}, "values": {"mean_surface_energy_J_per_m2": 2.04, "work_function_eV": [4.04, 4.61], "mean_tensile_surface_stress_averaged_over_directions_N_per_m": 1.0, "outer_atoms_move_out_from_slab_middle_A": [{"Sc": -0.02, "Ir": -0.12}, {"Ga": {"least": -0.09, "greatest": 0.07}}]}, "ground_state": {"method": "r²SCAN", "program": "dft", "energy_above_hull_meV_per_atom": 0, "magnetic_order": "none"}, "run_times": {"this_property": ["The learned potential PET-OMat, first guess at the structure, which DFT may not use (9 atoms): 10 s on 4 vCPUs (AMD EPYC).", "The learned potential PET-OMat, screening and relaxations of candidate slabs, 4 runs (at most 112 atoms): from 35 s (1 face) to 2.8 min (11 faces) on 16 vCPUs, summing to 4.9 min.", "r²SCAN relaxation in a fixed cell, 4 runs (cell with vacuum): from 13 s (27 atoms, 36 k-points, 5 steps) to 1.7 min (36 atoms, 30 k-points, 5 steps) on 16 vCPUs, summing to 4.0 min.", "r²SCAN single point, 5 runs: from 22 s (27 atoms, 81 k-points, cell with vacuum) to 5.1 min (72 atoms, 35 k-points, cell with vacuum) on 16 vCPUs (Intel Xeon), summing to 12 min.", "r²SCAN single point, 3 runs (9 atoms): from 48 s (1,296 k-points) to 3.4 min (1,260 k-points) on 4 vCPUs (Intel Xeon), summing to 7.3 min.", "Together these used 6.1 vCPU-hours.", "These runs were for 4 cuts of its faces together."]}}